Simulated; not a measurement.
{"step": "CH3CHCH2* → CH3CHCH* + H*", "face": "HfN(100)", "about": "Part of a network of reactions for the thermal atomic layer deposition of HfN on itself. The slab was cut from the crystal at rev-vdW-DF2's lattice (a = 4.529 Å), and is 6.9 Å thick, with its lowest 50% of atoms held and Hf and N outermost. In rev-vdW-DF2 it had the lowest surface energy of 6 endings with the film's own formula, of 6 low-index faces that aren't polar, each in its smallest cell. In rev-vdW-DF2's tests of this slab with Cl, CO and an adatom, a finer k-mesh than the energies' moved an energy of adsorption by up to 0.02 eV (1.1%), a wider cell (where the site was the same) by 0.01 eV (0.6%), and more held layers by 0.07 eV (3.0%), where the percentages are of those energies' mean size. Its low work function can bring the program's warning of density in the vacuum, but 7.5 Å more vacuum moved the energies of NH₃, NH₂ and Br by at most 0.001 eV (0.1% of their binding). Vibrations are taken on a rigid slab, so by the reduced mass the stretch of a bond to one of its N, other than H's, can be a quarter or more too low.", "method": "Plane-wave PAW DFT in our DFT code. rev-vdW-DF2 made the structures and vibrations, from starts that learned potentials proposed, and r²SCAN+rVV10, optB88-vdW and RPBE are single points on those structures. optB88-vdW is close kin to rev-vdW-DF2, so their agreement shows little, and RPBE has no dispersion, so it binds large fragments too weakly. A star marks what is adsorbed. Each fragment is alone in its cell on a clean face, where a film that grows is crowded and rough. Energies are electronic, with no zero-point energy unless they say so. The slab is Hf40N40, with its lowest 40 atoms held, in a cell of 1.03 nm² by 25 Å, with a dipole correction. Its k-mesh is 2×2 shifted for structures and 3×3 for energies, which are extrapolated from a Gaussian smearing of 0.2 eV. Each energy had a search for lower electronic states. rev-vdW-DF2's also tested for a magnet, and the other methods have spin only where it found one. Wavenumbers are with the slab held still, so by the reduced mass the stretch of a bond to one of its atoms is too low, by up to about half where that atom is much the lighter. Reactants and products are each at their lowest found, and apart, from runs that aren't among those timed here. Free molecules and solids were relaxed in rev-vdW-DF2 too, in cells and meshes of their own, and each method has one cutoff for them and the slab. Atoms count as bonded within 1.22 times the sum of their covalent radii plus 0.1 Å, and hollows of different stacking aren't told apart.", "search": "The learned potential PET-MAD began 18 scans and 40 guesses with the bonds half made, and refined the lowest, which it also tried at 24 other places. Another learned potential climbed from 32 copies of the lowest tops. DFT tried 3 of the lowest paths, and a lower one may exist. Moves between sites and conformers are taken to be faster than the step. One calculator jumped between all these structures, which is the likely cause of any warning on its trajectory's energy.", "known_errors": ["Against 15 barriers of small molecules on Ru, Rh, Ir and NiAl, derived from measurements (three are those of functionals that match molecular beams, one of them RPBE), the mean absolute error was 0.41 eV (46% of the mean size) in rev-vdW-DF2, 0.50 (55%) in r²SCAN+rVV10, 0.35 (39%) in optB88-vdW and 0.16 (18%) in RPBE. On average rev-vdW-DF2 put the 7 from the gas 0.56 eV (77%) too low, the 5 splittings on the surface 0.29 eV (31%) too low and the 3 recombinations 0.28 eV (22%) too high. In rev-vdW-DF2, 29 differences between them of over 0.2 eV (0.87 on average) were 58% off, and 86% had the right sign. So rev-vdW-DF2 missed our pass mark (0.2 eV and 25%, with differences under 50% off and 85% right in sign). RPBE met it. Trends between faces are barely tested. No measured case had a halogen, a precursor or a large ligand, or was on Mo or a silicide.", "A random 162 steps were searched again on PET-MAD alone, about three times as hard and from another seed. In rev-vdW-DF2 its top was over 0.1 eV lower (about 14% of a typical barrier) in 24, and that much higher in 11. Only 10 of the lower ones were converged saddles that lead to the products, and those were at most 0.5 eV lower.", "As a test of the program alone, VASP made r²SCAN+rVV10 single points on the same structures for 1099 steps of smaller fragments without spin. Its barriers differed from our DFT code's by a mean 0.004 eV (0.6% of their mean size), and by at most 0.03."], "outcome": "The top is a saddle that was converged on DFT's forces, with a negative curvature along its mode. DFT relaxations from its two sides gave the structures before and after it. Those could stop at 0.05 eV/Å, so either may be a shelf and no true minimum.", "top_above_the_reactants_eV": {"rev-vdW-DF2": 0.94, "r²SCAN+rVV10": 1.08, "optB88-vdW": 0.99, "RPBE": 0.98, "range": "0.14 eV, 14% of their mean size (0.14 eV without RPBE)"}, "top_above_the_free_molecule_eV": {"rev-vdW-DF2": 0.01, "r²SCAN+rVV10": -0.33, "optB88-vdW": -0.13, "RPBE": 0.75, "range": "1.08 eV, 354% of their mean size (0.34 eV without RPBE)", "signs": "differ, but only by RPBE's"}, "reaction_energy_eV": {"rev-vdW-DF2": 0.17, "r²SCAN+rVV10": 0.18, "optB88-vdW": 0.11, "RPBE": 0.06, "range": "0.12 eV, 92% of their mean size (0.07 eV without RPBE)", "signs": "agree"}, "rates": {"about": "By transition-state theory, at kT/h over the highest in free energy of the top and the two sides, with no tunnelling, diffusion or count of equivalent paths. Where two fragments meet, a constant is per site, and is to be multiplied by both coverages. The adsorbate's atoms vibrate harmonically on a rigid slab, with imaginary modes and those under 50 cm⁻¹ raised to that, which understates the entropy of what is loosely bound.", "°C": [200, 300, 400], "forward": {"rev-vdW-DF2_zero_point_change_to_the_top_eV": -0.11, "rev-vdW-DF2_prefactor_over_the_top_at_300_°C_per_s": "2.3e+13", "log10_rate_constant_per_s": {"rev-vdW-DF2": [4.5, 6.1, 7.2], "r²SCAN+rVV10": [3.0, 4.9, 6.2], "optB88-vdW": [4.0, 5.7, 6.9], "RPBE": [4.1, 5.7, 6.9], "range": [1.5, 1.2, 1.0], "range_without_RPBE": [1.5, 1.2, 1.0]}}, "backward": {"rev-vdW-DF2_zero_point_change_to_the_top_eV": -0.01, "rev-vdW-DF2_prefactor_over_the_top_at_300_°C_per_s": "3.6e+12", "log10_rate_constant_per_s": {"rev-vdW-DF2": [4.5, 5.9, 6.9], "r²SCAN+rVV10": [3.0, 4.7, 5.9], "optB88-vdW": [3.4, 5.0, 6.1], "RPBE": [2.8, 4.5, 5.7], "range": [1.7, 1.4, 1.2], "range_without_RPBE": [1.5, 1.2, 1.0]}}, "from_the_gas": {"about": "Of an ideal gas that is trapped at every collision, and then either leaves or takes this step, on 15 sites a nm².", "collisions_per_site_and_s_at_10_Pa": [12000.0, 11000.0, 10000.0], "log10_chance_per_collision": {"rev-vdW-DF2": [-2.9, -3.0, -3.0], "r²SCAN+rVV10": [-0.1, -0.3, -0.6], "optB88-vdW": [-1.4, -1.7, -2.0], "RPBE": [-10.7, -9.5, -8.5], "range": [10.6, 9.2, 7.9], "range_without_RPBE": [2.8, 2.7, 2.4]}}}, "in_rev-vdW-DF2": {"apart": {"CH3CHCH2*": "C to 1 Hf (×2)", "CH3CHCH*": "C to 1 Hf", "H*": "H to 1 Hf"}, "along_the_path": {"before": {"eV_against_the_top_on_the_structures_mesh": -0.89, "parting_C1–H3_Å": 1.11, "bonded": "C to 2 Hf; C to 1 Hf"}, "top": {"eV_against_the_top_on_the_structures_mesh": 0.0, "parting_C1–H3_Å": 1.72, "bonded": "C to 2 Hf; H to 1 Hf; C to 1 Hf"}, "after": {"eV_against_the_top_on_the_structures_mesh": -0.46, "parting_C1–H3_Å": 3.22, "bonded": "C to 2 Hf; H to 2 Hf; C to 1 Hf"}}, "at_the_top": {"bonds_to_the_slab_Å": {"C1–Hf(s)": [2.31, 2.48], "H3–Hf(s)": [1.95], "C4–Hf(s)": [2.58]}, "own_bonds_Å": {"C1–H2": 1.11, "C1–C4": 1.39, "C4–H5": 1.1, "C4–C6": 1.51, "C6–H7": 1.1, "C6–H8": 1.1, "C6–H9": 1.1}, "bader_charge_e": -1.02, "bader_charges_e": {"C1": -0.4, "H2": -0.01, "H3": -0.35, "C4": -0.21, "H5": -0.05, "C6": 0.04, "H7": -0.02, "H8": -0.01, "H9": -0.01}, "work_function_eV": {"clean": 2.87, "with_it": 3.16}, "d_band_centre_of_the_bonded_atoms_when_clean_eV": 1.44, "largest_move_of_a_slab_atom_Å": 0.36, "wavenumbers_cm-1": "674i 53 95 162 193 250 256 321 501 579 721 901 950 1012 1017 1157 1213 1352 1409 1421 1427 1461 2898 2903 2917 2954 2995", "structure_Å": "C1 0.00 0.00 1.97; H2 0.91 0.44 2.42; H3 -1.04 1.36 2.10; C4 -0.35 -1.23 2.50; H5 -1.34 -1.64 2.24; C6 0.27 -1.87 3.72; H7 0.32 -2.96 3.63; H8 1.29 -1.49 3.89; H9 -0.33 -1.65 4.63; Hf(s) -0.60 1.37 0.20; Hf(s) 0.39 -1.52 0.04"}}, "notes": ["No barrier was sought between the gas and its adsorbed state."], "run_times": ["a search for a fragment's poses with the learned potential PET-MAD (89 atoms): 838 s on 16 vCPUs (Intel Xeon).", "a search for a step's saddles with the learned potential PET-MAD (89 atoms): 967 s on 16 vCPUs (Intel Xeon).", "rev-vdW-DF2 search for a saddle and its ends in our DFT code, with the learned potential PET-MAD choosing the steps (89 atoms): 1,497 s on 16 vCPUs (AMD EPYC).", "rev-vdW-DF2 relaxation of a slab in our DFT code (80 atoms): 41 s on 16 vCPUs (AMD EPYC).", "rev-vdW-DF2 single point on a slab in our DFT code, with a search for lower electronic states, 3 runs (80 to 89 atoms): 50 to 723 s each on 16 vCPUs (AMD EPYC, Intel Xeon).", "r²SCAN+rVV10 single point on a slab in our DFT code, with a search for lower electronic states, 2 runs (80 to 89 atoms): 185 to 650 s each on 16 vCPUs (AMD EPYC, Intel Xeon).", "optB88-vdW single point on a slab in our DFT code, with a search for lower electronic states, 2 runs (80 to 89 atoms): 68 to 122 s each on 16 vCPUs (AMD EPYC).", "RPBE single point on a slab in our DFT code, with a search for lower electronic states, 2 runs (80 to 89 atoms): 60 to 140 s each on 16 vCPUs (AMD EPYC, Intel Xeon).", "searches for saddles and their ends with a learned potential, and not DFT (89 atoms): 22 s on one shared H100.", "rev-vdW-DF2 force constants of an adsorbate by finite differences in our DFT code, 2 runs (89 atoms): 587 to 986 s each on 16 vCPUs (AMD EPYC, Intel Xeon)."]}